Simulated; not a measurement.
{"step": "Ti(CH3)2Cp2* → Ti(CH2)(CH3)Cp2* + H*", "covered_by": "Cl*, 16 in the cell, or 8.8 a nm²", "abbreviations": {"Cp": "cyclopentadienyl, C5H5"}, "face": "C54-TiSi₂(111)", "about": "Part of a network of reactions for the thermal atomic layer deposition of TiSi2 on itself. The slab was cut from the crystal at rev-vdW-DF2's lattice (a = 4.805, b = 8.267, c = 8.541 Å), and is 6.9 Å thick, with its lowest 42% of atoms held and Si outermost. In rev-vdW-DF2 it had the lowest surface energy of 26 endings of 9 low-index faces that aren't polar, each in its smallest cell, at chemical potentials midway between those of the film's equilibria with its two neighbouring solids. In rev-vdW-DF2's tests of this slab with Cl, CO and an adatom, a finer k-mesh than the energies' moved an energy of adsorption by up to 0.01 eV (1.1%), a wider cell (where the site was the same) by 0.006 eV (0.5%), and more held layers by 0.04 eV (3.5%), where the percentages are of those energies' mean size. The film is taken to be this form of the crystal, though it may grow in another, or be amorphous.", "method": "Plane-wave PAW DFT in our DFT code. rev-vdW-DF2 made the structures and vibrations, from starts that learned potentials proposed, and r²SCAN+rVV10, optB88-vdW and RPBE are single points on those structures. optB88-vdW is close kin to rev-vdW-DF2, so their agreement shows little. RPBE has no dispersion, so it binds large fragments too weakly, to the slab and to each other. A star marks what is adsorbed. Energies are electronic, with no zero-point energy unless they say so. PET-MAD ran with D3 dispersion. The slab is Ti32Si64, with its lowest 40 atoms held, in a cell of 1.82 nm² by 27.5 Å, with a dipole correction. Its k-mesh is 2×2 shifted for structures and 2×2 shifted for energies, which are extrapolated from a Gaussian smearing of 0.2 eV. Each energy had a search for lower electronic states. rev-vdW-DF2's also tested for a magnet, and the other methods have spin only where it found one. In a bond or a structure the slab's atoms are marked (s) and the layer's (l), and z is from the slab's highest atom under the layer alone. Atoms count as bonded within 1.22 times the sum of their covalent radii plus 0.1 Å, and hollows of different stacking aren't told apart. Wavenumbers are with the slab held still, so by the reduced mass the stretch of a bond to one of its atoms is too low, by up to about half where that atom is much the lighter. The layer is held still too, so the stretch of a heavy atom's bond to one of its light atoms can be several times too low. The layer's copies are spectators, and whatever the equation names is added to them. Every structure has that same count, which stay whole on the slab but are arranged anew, and its energy is taken against the layer alone, as its own search arranged it, which needn't be the lowest way. What is added can squeeze the spectators into the rest of a small cell, which can cost more than on a wide face at this coverage. Only a metal atom that is added, bare or in a complex, may bond to spectators, and not if one of its ligands is their like. Any other bond to one counts as another species, and so as another step. Whether such a layer would form, or last at a process's temperature, isn't tested here. Each reactant and product is at its lowest found, in a cell of its own with the whole layer. But Ti(CH3)2Cp2* was sought by landing the free molecule, so a lower form may lie behind a barrier. A path may pass through such a form, and the values still count from the given one.", "the_layer_alone_in_rev-vdW-DF2": {"copies_by_their_bonds": {"Cl to 1 Si": 6, "Cl to 1 Si and 1 Ti": 6, "Cl to 2 Ti": 2, "Cl to 1 Si and 2 Ti": 2}, "it_rebuilds_the_face": "It moves atoms of the slab by up to about 1.2 Å."}, "search": "The learned potential PET-MAD began 36 scans and 80 guesses with the bonds half made, tried tops in 64 further arrangements of the spectators, and refined the lowest. Another search began from a low pose of Ti(CH3)2Cp2* that DFT had relaxed, and DFT also tried pulling that apart. DFT tried only the lowest few paths, and a lower one may exist. Moves between sites, of the spectators too, are taken to be faster than the step.", "known_errors": ["Against 15 barriers of small molecules on Ru, Rh, Ir and NiAl, derived from measurements (three are those of functionals that match molecular beams, one of them RPBE), the mean absolute error was 0.41 eV (46% of the mean size) in rev-vdW-DF2, 0.50 (55%) in r²SCAN+rVV10, 0.35 (39%) in optB88-vdW and 0.16 (18%) in RPBE. On average rev-vdW-DF2 put the 7 from the gas 0.56 eV (77%) too low, the 5 splittings on the surface 0.29 eV (31%) too low and the 3 recombinations 0.28 eV (22%) too high. In rev-vdW-DF2, 29 differences between them of over 0.2 eV (0.87 on average) were 58% off, and 86% had the right sign. So rev-vdW-DF2 missed our pass mark (0.2 eV and 25%, with differences under 50% off and 85% right in sign). RPBE met it. Trends between faces are barely tested. No measured case had a halogen, a precursor or a large ligand, or was on Mo or a silicide.", "In all 26 whole reactions that were checked against tabulated enthalpies (of metal halides, carbonyls and RuO₄), all four methods put the way from the gaseous precursor to the film too far uphill, by a mean 1.6 to 1.9 eV a molecule (47% to 57% of the mean size). Their spread doesn't show this error, and how it's shared among the steps is unknown.", "That check is of clean faces. Among spectators only two values were checked, water's binding among O on Ru and CO's barrier to burning among O on Rh (with 0.44 of a layer, against the measured 0.5), and the mean absolute error was 0.18 eV (20% of the mean size) in rev-vdW-DF2, 0.33 (37%) in r²SCAN+rVV10, 0.18 (21%) in optB88-vdW and 0.27 (30%) in RPBE. These are too few for a pass.", "A lower arrangement may exist. A fragment that is no step's reactant has seldom had such a start.", "Of 161 random states and tops on covered faces, a search twice as long from another seed found one lower by over 0.1 eV for 29 (18%), by 1.12 eV at most, and only a higher one for 25. It found one for 1 of the 2 that had none.", "In 14 random cases with no spin in the narrower cells, VASP's r²SCAN+rVV10 gave the saddles' heights over their two ends within 0.008 eV of this program's on average (1.0% of their mean size), and 0.04 eV at worst."], "outcome": "On the lowest proposed path DFT couldn't converge this step's saddle, so the barrier is only an estimate, which may be too high or too low. The top is no stationary point: DFT relaxed it with its reacting coordinates held where PET-MAD's path was highest, and with springs on any other bond within the adsorbate that was about to part. Its distances from the slab were held too, as a first relaxation slid away from that point or was otherwise unsound. ", "top_above_the_reactants_eV": {"clean": {"rev-vdW-DF2": 0.48, "r²SCAN+rVV10": 0.47, "optB88-vdW": 0.63, "RPBE": 0.82}}, "top_above_the_free_molecule_eV": {"clean": {"rev-vdW-DF2": -0.19, "r²SCAN+rVV10": -0.23, "optB88-vdW": -0.18, "RPBE": 1.18}}, "in_rev-vdW-DF2": {"apart": {"Ti(CH3)2Cp2*": "C to 1 Si"}, "at_the_top": {"bonds_to_the_slab_Å": {"H9–Si(s)": [1.52]}, "own_bonds_Å": {"Ti1–C2": 2.14, "Ti1–C6": 2.08, "Ti1–C10": 2.37, "Ti1–C12": 2.42, "C10–C12": 1.42, "C12–C14": 1.42, "Ti1–C16": 2.42, "C14–C16": 1.43, "Ti1–C18": 2.39, "C10–C18": 1.43, "C16–C18": 1.41, "Ti1–C20": 2.37, "Ti1–C22": 2.43, "C20–C22": 1.42, "Ti1–C24": 2.5, "C22–C24": 1.42, "Ti1–C26": 2.5, "C24–C26": 1.41, "Ti1–C28": 2.43, "C20–C28": 1.43, "C26–C28": 1.41}, "bader_charge_e": -0.32, "bader_charges_e": {"Ti1": 1.72, "C2": -0.37, "C6": -0.4, "C10": -0.15, "C12": -0.1, "C14": -0.11, "C16": -0.11, "C18": -0.13, "C20": -0.17, "C22": -0.12, "C24": -0.11, "C26": -0.09, "C28": -0.16}, "work_function_eV": {"the_layer_alone": 5.46, "with_it": 4.79}, "moment_of_the_cell_μB": 0.7, "wavenumbers_cm-1": "27 31 43 52 60 72 81 97 156 159 180 189 216 221 245 254 274 280 298 326 385 471 495 516 542 587 593 595 597 609 672 720 792 799 801 805 816 819 828 830 832 833 834 894 895 904 906 1002 1008 1018 1020 1054 1057 1060 1062 1123 1128 1129 1251 1255 1306 1352 1353 1358 1366 1390 1404 1423 1425 1433 1440 1937 2916 2961 2992 3021 3051 3128 3130 3131 3139 3140 3143 3145 3152 3158 3165", "to_the_nearest_spectators_Å": ["H29–Cl(l) 2.66", "H9–Cl(l) 2.70", "H9–Cl(l) 2.95"]}}, "notes": ["Ti(CH3)2Cp2* is bound differently on the clean face (no bond to the slab), so the two faces' values are of unlike states.", "In RPBE the reactant lies above the free molecule at this structure, so barriers and rates from that state mean little there."], "notes_on_the_results": {"doubts": ["Ti(CH3)2Cp2*, with the layer, moves an atom of the slab by about 1.77 Å, so it doesn't simply lie on the face as that was cut.", "The top, with the layer, moves an atom of the slab by about 1.76 Å, so it doesn't simply lie on the face as that was cut."]}, "run_times": ["a search for a fragment's layers with the learned potential PET-MAD (128 atoms): 3,250 s on 16 vCPUs (AMD EPYC).", "anneals by molecular dynamics, and relaxations with a learned potential, and not DFT (112 atoms): 88 s on one shared H100.", "relaxations with a learned potential, and not DFT (112 atoms): 1 s on one shared H100.", "rev-vdW-DF2 relaxation of a slab in our DFT code, 5 runs (112 atoms): 82 to 225 s each on 16 vCPUs (AMD EPYC, Intel Xeon).", "rev-vdW-DF2 single point on a slab in our DFT code, with a search for lower electronic states, 4 runs (112 to 141 atoms): 35 to 593 s each on 16 vCPUs (AMD EPYC, Intel Xeon).", "a search for a fragment's poses with the learned potential PET-MAD (125 atoms): 930 s on 16 vCPUs (AMD EPYC).", "a search for a step's saddles with the learned potential PET-MAD, 3 runs (125 to 141 atoms): 4,407 to 5,215 s each on 16 vCPUs (AMD EPYC, Intel Xeon).", "a search for a fragment's poses among spectators with the learned potential PET-MAD (141 atoms): 1,213 s on 16 vCPUs (Intel Xeon).", "rev-vdW-DF2 search for a saddle and its ends in our DFT code, with the learned potential PET-MAD choosing the steps, 2 runs (141 atoms): 3,604 to 4,172 s each on 16 vCPUs (Intel Xeon).", "r²SCAN+rVV10 single point on a slab in our DFT code, with a search for lower electronic states, 2 runs (112 to 141 atoms): 102 to 265 s each on 16 vCPUs (AMD EPYC).", "optB88-vdW single point on a slab in our DFT code, with a search for lower electronic states, 2 runs (112 to 141 atoms): 84 to 415 s each on 16 vCPUs (Intel Xeon).", "RPBE single point on a slab in our DFT code, with a search for lower electronic states, 2 runs (112 to 141 atoms): 30 to 242 s each on 16 vCPUs (AMD EPYC, Intel Xeon).", "rev-vdW-DF2 relaxation of a held top in our DFT code, with the learned potential PET-MAD choosing the steps (141 atoms): 529 s on 16 vCPUs (Intel Xeon).", "rev-vdW-DF2 force constants of an adsorbate by finite differences in our DFT code, 5 runs (141 atoms): 1,414 to 3,565 s each on 16 vCPUs (AMD EPYC, Intel Xeon)."]}